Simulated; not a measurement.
{"formula": "BaHf15O31", "space_group": "P1", "property": "spin–orbit splittings at the band edges", "method": {"name": "r²SCAN with spin–orbit coupling", "program": "dft", "known_error": "In our tests on 11 semiconductors with no atom heavier than tellurium, r²SCAN's split-off energies were typically 5% under the measured ones (in Carrier and Wei, arXiv:cond-mat/0403409), while its gaps are usually too narrow, and its spin splittings have had only one test against measurement (Sakano et al., arXiv:1205.3005)."}, "notes": ["The bands, and so the gap, were made self-consistent with spin–orbit coupling, with no atom moved.", "But for a few atoms, the crystal's cell is nearly 4 copies of a smaller one. The smaller cell's bands and phonon branches are folded into this one's zone, so a gap may be direct, or a state or mode lie at Γ, only by that folding.", "Coordinates of k are in the reciprocal axes of the conventional cell.", "The remaining notes are on the crystal's structure and ground state.", "The gap in r²SCAN is typically 20 to 30% too narrow, by our tests."], "structure": {"cell": {"a": 6.923, "b": 7.924, "c": 10.324, "alpha": 89.84, "beta": 89.29, "gamma": 87.43}, "sites": [["Ba", "1a", -0.0027, 0.0059, 0.0031], ["Hf", "1a", 0.2227, 0.7656, 0.2707], ["Hf", "1a", 0.233, 0.7459, 0.7498], ["Hf", "1a", 0.2353, 0.3298, 0.2984], ["Hf", "1a", 0.2357, 0.3285, 0.8072], ["Hf", "1a", 0.4611, 0.0271, 0.5502], ["Hf", "1a", 0.4773, 0.0281, 0.0622], ["Hf", "1a", 0.4882, 0.5879, 0.0178], ["Hf", "1a", 0.4949, 0.5731, 0.5069], ["Hf", "1a", 0.6999, 0.83, 0.791], ["Hf", "1a", 0.7224, 0.2699, 0.7695], ["Hf", "1a", 0.7262, 0.2737, 0.2606], ["Hf", "1a", 0.7374, 0.8338, 0.3029], ["Hf", "1a", 0.9683, 0.5137, 0.5537], ["Hf", "1a", 0.9695, 0.5161, 0.0502], ["Hf", "1a", 0.9806, 0.0805, 0.5165], ["O", "1a", 0.0099, 0.3067, 0.1718], ["O", "1a", 0.0134, 0.8917, 0.3857], ["O", "1a", 0.0174, 0.2872, 0.6612], ["O", "1a", 0.185, 0.5697, 0.9068], ["O", "1a", 0.186, 0.9556, 0.6386], ["O", "1a", 0.1895, 0.5525, 0.4101], ["O", "1a", 0.2362, 0.9704, 0.1658], ["O", "1a", 0.2618, 0.1459, 0.4376], ["O", "1a", 0.2653, 0.546, 0.1522], ["O", "1a", 0.2676, 0.5337, 0.6483], ["O", "1a", 0.2913, 0.1513, 0.9345], ["O", "1a", 0.4215, 0.8083, 0.9002], ["O", "1a", 0.4421, 0.2077, 0.6844], ["O", "1a", 0.4442, 0.8047, 0.4063], ["O", "1a", 0.4462, 0.2313, 0.1784], ["O", "1a", 0.5053, 0.7849, 0.6535], ["O", "1a", 0.5181, 0.3948, 0.3759], ["O", "1a", 0.5174, 0.4139, 0.8718], ["O", "1a", 0.5326, 0.7811, 0.1573], ["O", "1a", 0.6711, 0.0505, 0.896], ["O", "1a", 0.6885, 0.06, 0.4167], ["O", "1a", 0.6939, 0.4562, 0.6299], ["O", "1a", 0.6959, 0.4599, 0.1226], ["O", "1a", 0.741, 0.0438, 0.1695], ["O", "1a", 0.7679, 0.0336, 0.6592], ["O", "1a", 0.7695, 0.6435, 0.4387], ["O", "1a", 0.7738, 0.6801, 0.9421], ["O", "1a", 0.9336, 0.3089, 0.4139], ["O", "1a", 0.9377, 0.3285, 0.8996], ["O", "1a", 0.9452, 0.7107, 0.7015], ["O", "1a", 0.9495, 0.7207, 0.1812]], "relaxed_in": "r²SCAN", "starting_structure": "a calculated one from the Open Quantum Materials Database"}, "values": {"r²SCAN_gap_without_the_coupling_eV": 3.91, "r²SCAN_gap_with_the_coupling_eV": 3.9, "valence_top_at": "near k = (0.02, 0.06, 0.06)", "conduction_bottom_at": "near k = (0.02, 0.06, 0.06)", "valence_spin_splitting_meV": 7, "valence_spin_splitting_coefficient_α_eV_Å": 0.06, "conduction_spin_splitting_meV": 2, "conduction_spin_splitting_coefficient_α_eV_Å": "under 0.05"}, "ground_state": {"method": "r²SCAN", "program": "dft", "energy_above_hull_meV_per_atom": 91, "magnetic_order": "none"}, "notes_on_the_results": {"notes": ["Without the coupling, neither edge is a threefold level that lies clear of the other bands, so no split-off energy is given.", "Spins at the valence edge: the band's two branches lie 7.1 meV apart. The edge lies 0.064 Å⁻¹ from Γ, where time reversal makes them meet, and 1.1 meV higher than the band there. Near Γ they part by 2αk, with a linear coefficient α of 0.06 eV Å roughly along [3 3 1] and next to nothing across it. The spins keep mostly to one axis, roughly along [1 −3 −1]. Their component along it makes up 97% of their squared length, with each direction of k weighted by its splitting squared. Rashba's pattern makes up 31% of the spins' squared length, with the same weights.", "Spins at the conduction edge: the band's two branches lie 1.5 meV apart. The edge lies 0.051 Å⁻¹ from Γ, where time reversal makes them meet, and under 1 meV lower than the band there. Near Γ they have no splitting that is linear in k, or one with a coefficient under 0.05 eV Å. The fit gives about 0.032, which is too small to be resolved here."]}, "run_times": {"this_property": ["r²SCAN+SOC single point with band energies (47 atoms, 18 k-points, with a search for the band edges over many further k-points): 14 min on 16 vCPUs (Intel Xeon)."]}}